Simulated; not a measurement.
{"formula": "C15H18N2O2S", "space_group": "P-1", "property": "Bader charges", "method": {"name": "r²SCAN+rVV10, with Bader's analysis of the density", "program": "our DFT code", "known_error": "In our tests on over 100 crystals, our DFT code's and VASP's mean charges of an element differed by 0.01 e in the median, and by about 0.3 e at most, in perchlorates, where our DFT code's match a calculation with all the electrons."}, "notes": ["Sites are numbered by element in the order of the structure's list, and are given only where an element's atoms differ by 0.05 e or more.", "A Bader charge is not an oxidation state: in a salt it's usually smaller, and in an alloy it also counts how the atoms share the space.", "Our own script averages the atoms' charges, and gives any maximum of the density on a bond between two like atoms of a non-metal or metalloid to those atoms.", "The remaining notes are on the crystal's structure and ground state.", "In a crystal of molecules, the gap in r²SCAN+rVV10 was typically 35 to 45% narrower than by G₀W₀ in our tests."], "values": {"mean_charges_e": {"C": 0.08, "H": 0.07, "O": -1.4, "N": -1.44, "S": 3.19}, "charges_of_unlike_sites_e": {"C1": -0.02, "C2": -0.2, "C3": 0.0, "C4": 0.0, "C5": -0.01, "C6": 0.0, "C7": 1.07, "C8": 0.45, "C9": -0.04, "C10": -0.04, "C11": -0.02, "C12": -0.01, "C13": 0.04, "C14": 0.01, "C15": -0.02, "H1": 0.07, "H2": 0.04, "H3": 0.52, "H4": 0.07, "H5": 0.03, "H6": 0.06, "H7": 0.03, "H8": 0.02, "H9": 0.05, "H10": 0.07, "H11": 0.09, "H12": 0.03, "H13": 0.03, "H14": 0.01, "H15": 0.0, "H16": 0.04, "H17": 0.02, "H18": 0.08, "N1": -1.54, "N2": -1.34}, "mean_basin_volumes_Å3": {"C": 9.9, "H": 6.3, "O": 16.8, "N": 14.7, "S": 5.5}}, "structure": {"cell": {"a": 7.909, "b": 7.891, "c": 11.789, "alpha": 86.65, "beta": 80.67, "gamma": 66.58}, "sites": [["C", "2i", 0.0457, 0.2266, 0.0033], ["C", "2i", 0.0592, 0.3771, 0.8206], ["C", "2i", 0.1328, 0.5776, 0.1768], ["C", "2i", 0.1504, 0.2792, 0.912], ["C", "2i", 0.1424, 0.7343, 0.9929], ["C", "2i", 0.1719, 0.9429, 0.3199], ["C", "2i", 0.2175, 0.1887, 0.5674], ["C", "2i", 0.2242, 0.9666, 0.4317], ["C", "2i", 0.2282, 0.6365, 0.084], ["C", "2i", 0.2451, 0.4647, 0.2663], ["C", "2i", 0.2509, 0.7889, 0.8921], ["C", "2i", 0.3229, 0.0396, 0.6331], ["C", "2i", 0.3234, 0.8221, 0.4966], ["C", "2i", 0.3517, 0.2295, 0.9217], ["C", "2i", 0.3714, 0.861, 0.5982], ["H", "2i", 0.0208, -0.0074, 0.3245], ["H", "2i", 0.1147, 0.152, 0.0742], ["H", "2i", 0.0883, 0.2473, 0.4234], ["H", "2i", 0.1723, 0.4987, 0.354], ["H", "2i", 0.1607, 0.907, 0.8477], ["H", "2i", 0.2368, 0.7983, 0.2948], ["H", "2i", 0.2174, 0.0242, 0.2531], ["H", "2i", 0.2797, 0.3178, 0.2527], ["H", "2i", 0.3172, 0.6748, 0.8302], ["H", "2i", 0.3642, 0.0694, 0.71], ["H", "2i", 0.3662, 0.682, 0.4672], ["H", "2i", 0.3754, 0.603, 0.0832], ["H", "2i", 0.3752, 0.4849, 0.2582], ["H", "2i", 0.3602, 0.8228, 0.9184], ["H", "2i", 0.3804, 0.1602, 1.0034], ["H", "2i", 0.3829, 0.3522, 0.9188], ["H", "2i", 0.4485, 0.1394, 0.8523], ["H", "2i", 0.4498, 0.7474, 0.6496], ["O", "2i", 0.0696, 0.653, 0.6915], ["O", "2i", 0.3694, 0.4019, 0.7136], ["N", "2i", 0.1531, 0.3699, 0.5864], ["N", "2i", 0.1719, 0.1418, 0.4698], ["S", "2i", 0.1762, 0.4552, 0.6992]], "relaxed_in": "r²SCAN+rVV10", "starting_structure": "a measured one from the Crystallography Open Database"}, "ground_state": {"method": "r²SCAN+rVV10", "program": "our DFT code", "energy_above_hull_meV_per_atom": 171, "magnetic_order": "none"}, "run_times": {"this_property": ["Our DFT code, r²SCAN+rVV10 single point with Bader charges (76 atoms, 75 k-points): 31 s on 16 vCPUs (AMD EPYC)."]}}